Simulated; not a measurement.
{"formula": "BiCmBr6", "space_group": "C2", "property": "electric field gradients and quadrupole couplings", "method": {"name": "r²SCAN+rVV10", "program": "dft", "known_error": "In our tests on 74 crystals, none a known magnet or with a U, 83 quadrupole couplings lay typically 10% from the measured ones, but small ones can be far off, and in four salts with nearly degenerate d orbitals Fe's Mössbauer splittings were mostly 1.6 to 3 times too large."}, "notes": ["The gradients are for atoms at rest. Vzz is the tensor's principal value of largest size. A coupling is the size of eQVzz/h, for the isotope's tabulated quadrupole moment Q (Stone, IAEA, INDC(NDS)-0833, 2021, and for Bi arXiv:2503.19488). A site's number counts its element's sites in the structure's order. The gradients are calculated with harder PAW data than usual, which can change the gradients at elements other than Bi by about a tenth.", "Spin–orbit coupling is left out, which can move the gradients at and beside Bi and Cm. In our tests it moved some heavy elements' by next to nothing, and Bi's in Bi₂Se₃ by over half.", "The gradients are those of the magnetic state, whose order, uneven filling of the orbitals or slight distortion can give a site a gradient or an asymmetry that the structure's symmetry forbids. Where it makes a site's atoms differ, the largest is given. An NQR line leaves out the hyperfine field of that order, which would split it.", "The remaining notes are on the crystal's structure and ground state.", "Nearly all the compounds of Cm from which the hull is built are copies of like elements' compounds, so a missing competing phase is likelier than usual.", "Without spin–orbit coupling, the gap in r²SCAN+rVV10 of a compound of Pb, Bi or Po can be far wider than the real one, as it is in PbTe and Bi₂Te₃.", "With spin–orbit coupling a gap in r²SCAN+rVV10 is usually too narrow, so it needn't be nearer the real one than the gap without.", "r²SCAN+rVV10 can choose the wrong magnetic order, or give one to a crystal that really has none."], "caution": "The crystal's structure or ground state is in some doubt; see the notes after the results.", "structure": {"cell": {"a": 7.211, "b": 12.462, "c": 6.784, "beta": 110.62}, "sites": [["Bi", "2a", 0, 0, 0], ["Cm", "2a", 0, 0.3327, 0], ["Br", "4c", 0.2389, 0.1667, 0.2593], ["Br", "4c", 0.2451, 0.3369, 0.747], ["Br", "4c", 0.2457, 0.9953, 0.7471]], "relaxed_in": "r²SCAN+rVV10", "starting_structure": "a guess, made by putting other elements into another crystal's structure, with its cell estimated from like compounds, by learned potentials and a fit to DFT's volumes"}, "values": {"sites": {"Bi": {"Vzz_1e21_V_per_m2": -0.25, "asymmetry": 0.59, "Vzz_axis": "towards a neighbouring Br", "isotope": "209Bi", "quadrupole_coupling_size_MHz": 2.55, "highest_NQR_line_MHz": 0.413}, "Cm": {"Vzz_1e21_V_per_m2": null}, "Br1": {"Vzz_1e21_V_per_m2": 19.0, "asymmetry": 0.76, "isotope": "79Br", "quadrupole_coupling_size_MHz": 142, "highest_NQR_line_MHz": 77.7}, "Br2": {"Vzz_1e21_V_per_m2": 18.8, "asymmetry": 0.77, "isotope": "79Br", "quadrupole_coupling_size_MHz": 141, "highest_NQR_line_MHz": 76.8}, "Br3": {"Vzz_1e21_V_per_m2": 19.0, "asymmetry": 0.75, "isotope": "79Br", "quadrupole_coupling_size_MHz": 142, "highest_NQR_line_MHz": 77.5}}}, "ground_state": {"method": "r²SCAN+rVV10", "program": "dft", "energy_above_hull_meV_per_atom": 26, "magnetic_order": "ferromagnetic", "kind_of_order_is_decided_in_this_method": false}, "notes_on_the_results": {"notes": ["In 10²¹ V/m², Vzz comes out as +5.15 (asymmetry 0.15) at Cm. That isn't given as a value, since the f shell may be partly filled, and this calculation can't be relied on for which of its orbitals are filled.", "By Löwdin's projections, Bi's p orbital along the axis of Vzz holds 0.67 electrons, and the two across it 0.67 each on average. These counts move charge from anions to cations, so they compare only between sites with like neighbours, and to about 0.03 electron. In our tests an imbalance of under 0.2 electron followed the gradient poorly.", "The remaining notes are on the crystal's structure and ground state.", "The magnetic order is undecided, since the lowest states are too close to rank with confidence.", "The gap depends on the order: in r²SCAN+rVV10 and on the same k-points, another state, with opposed spins and no net moment, has a gap that is 0.06 eV wider."]}, "run_times": {"this_property": ["r²SCAN+rVV10 single point with electric field gradients (8 atoms, 150 k-points, spin-polarised, 800 eV cutoff): 2.2 min on 16 vCPUs (Intel Xeon).", "r²SCAN+rVV10 single point (8 atoms, 150 k-points, spin-polarised): 66 s on 16 vCPUs (Intel Xeon).", "Together these used 54 vCPU-minutes."]}}